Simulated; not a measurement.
{"series": "ZrO2 with 2 X on cation sites and 1 anion vacancy, in a cell of 32 formula units, as a (111) film at +1% strain", "what_changes": "the element X", "about": "These values are gathered from the members' own records, and the series may have further members that aren't given here. A pair of members is compared in the methods that have both. The methods disagree on it if two put it in opposite orders, each by more than any stated margin, and it's otherwise too close to tell if one is within that margin. Signs are counted likewise. A percentage is null where the mean size is within the margin. Agreement between methods doesn't show that they're right.", "quantities": [{"quantity": "the monoclinic (P2₁/c) phase's energy over that of the polar phase in the film's named orientation, in meV per formula unit"}, {"quantity": "the tetragonal (P4₂/nmc) phase's energy over that of the polar phase in the film's named orientation, in meV per formula unit"}, {"quantity": "the best-oriented polar phase's energy over that of the polar phase in the film's named orientation, in meV per formula unit"}, {"quantity": "the polar phase's gap, in eV", "methods_and_checks": ["DFT, from structures that the learned potential PET-MAD proposed. Each semilocal functional has its own relaxations, and any other method is a single point on those of r²SCAN+rVV10. A film is a bulk cell, strained from its own composition's stress-free polar phase. The gap counts a defect's level. The nearest checks against measurements follow. The HSE06 gap, against a film of Hf0.5Zr0.5O2: 6% too high on 1 value (mark 10%). This met our marks."], "agreement": {"margin": 0.03, "all methods": {"on_each_pair's_order": {"agree": 10, "disagree": 0, "too_close_to_tell": 5}}, "r²SCAN against r²SCAN+rVV10": {"on_each_pair's_order": {"agree": 11, "disagree": 0, "too_close_to_tell": 4}, "mean_difference": 0.0433, "mean_absolute_difference_as_percent_of_the_mean_size": 1.1}, "PBEsol against r²SCAN+rVV10": {"on_each_pair's_order": {"agree": 10, "disagree": 0, "too_close_to_tell": 5}, "mean_difference": -0.425, "mean_absolute_difference_as_percent_of_the_mean_size": 10.9}, "LDA against r²SCAN+rVV10": {"on_each_pair's_order": {"agree": 10, "disagree": 0, "too_close_to_tell": 5}, "mean_difference": -0.432, "mean_absolute_difference_as_percent_of_the_mean_size": 11.1}, "HSE06 against r²SCAN+rVV10": {"on_each_pair's_order": {"agree": 11, "disagree": 0, "too_close_to_tell": 4}, "mean_difference": 1.1, "mean_absolute_difference_as_percent_of_the_mean_size": 28.3}}}, {"quantity": "the barrier to uniform reversal by the tetragonal structure, in meV per formula unit"}, {"quantity": "the barrier to uniform reversal across the cation planes, in meV per formula unit"}, {"quantity": "the barrier on the lowest free path found, in meV per formula unit"}, {"quantity": "the polarisation that reverses by the tetragonal structure, in μC/cm²", "methods_and_checks": ["DFT, from structures that the learned potential PET-MAD proposed. Each semilocal functional has its own relaxations, and any other method is a single point on those of r²SCAN+rVV10. A film is a bulk cell, strained from its own composition's stress-free polar phase. The nearest checks against measurements follow, for r²SCAN+rVV10. The polarisation by the tetragonal route, against spontaneous ones inferred from Y-doped HfO2 films: 12% off on 3 values (mark 20%). This met our marks. That polarisation, against √3 times the remanent one of (111) HfO2 films with Ce, Y or Zr: 2.1 times as large on 5 values (mark 20%); the changes are 46% off; 2 of 2 go the right way. This missed our marks. A remanent value counts only the part of a film that is polar and switches."], "agreement": {"margin": 0.3, "all methods": {"on_each_pair's_order": {"agree": 5, "disagree": 0, "too_close_to_tell": 1}}, "r²SCAN against r²SCAN+rVV10": {"on_each_pair's_order": {"agree": 5, "disagree": 0, "too_close_to_tell": 1}, "mean_difference": -1.9, "mean_absolute_difference_as_percent_of_the_mean_size": 4.2}, "PBEsol against r²SCAN+rVV10": {"on_each_pair's_order": {"agree": 5, "disagree": 0, "too_close_to_tell": 1}, "mean_difference": 0.95, "mean_absolute_difference_as_percent_of_the_mean_size": 2.1}, "LDA against r²SCAN+rVV10": {"on_each_pair's_order": {"agree": 5, "disagree": 0, "too_close_to_tell": 1}, "mean_difference": 2.25, "mean_absolute_difference_as_percent_of_the_mean_size": 5.0}}}, {"quantity": "the polarisation that reverses across the cation planes, in μC/cm²", "methods_and_checks": ["DFT, from structures that the learned potential PET-MAD proposed. Each semilocal functional has its own relaxations, and any other method is a single point on those of r²SCAN+rVV10. A film is a bulk cell, strained from its own composition's stress-free polar phase. The nearest checks against measurements follow, for r²SCAN+rVV10. The polarisation by the tetragonal route, against spontaneous ones inferred from Y-doped HfO2 films: 12% off on 3 values (mark 20%). This met our marks. That polarisation, against √3 times the remanent one of (111) HfO2 films with Ce, Y or Zr: 2.1 times as large on 5 values (mark 20%); the changes are 46% off; 2 of 2 go the right way. This missed our marks. A remanent value counts only the part of a film that is polar and switches."], "agreement": {"margin": 0.3, "all methods": {"on_each_pair's_order": {"agree": 13, "disagree": 0, "too_close_to_tell": 2}}, "r²SCAN against r²SCAN+rVV10": {"on_each_pair's_order": {"agree": 14, "disagree": 0, "too_close_to_tell": 1}, "mean_difference": 1.4, "mean_absolute_difference_as_percent_of_the_mean_size": 2.0}, "PBEsol against r²SCAN+rVV10": {"on_each_pair's_order": {"agree": 13, "disagree": 0, "too_close_to_tell": 2}, "mean_difference": -0.5}, "LDA against r²SCAN+rVV10": {"on_each_pair's_order": {"agree": 13, "disagree": 0, "too_close_to_tell": 2}, "mean_difference": -0.383}}}]}